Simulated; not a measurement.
{"formula": "CaRu6As4", "space_group": "P-6m2", "property": "plasma frequency and Fermi velocity", "method": {"name": "r²SCAN", "program": "The DFT code and BoltzTraP2 26.3.1", "known_error": "In our tests on 28 metals, its plasma frequencies missed the measured ones by 13% in the median and were mostly too high, most of all in the magnets Fe and FeSn, at 1.7 and 2.6 times the measured."}, "notes": ["BoltzTraP2 interpolated the bands from 108 irreducible k-points. The sums over the Fermi surface are at 300 K, without spin–orbit coupling. The plasma frequency is Drude's, unscreened. All electrons are taken to have one mean free path λ, which isn't calculated. Correlations that make electrons heavier are left out."], "values": {"plasma_frequency_eV": 3.07, "rms_fermi_velocity_1e5_m_per_s": 3.53, "resistivity_times_mean_free_path_1e-16_ohm_m2": 19.3, "lowest_plasma_frequency_eV": 2.61, "highest_plasma_frequency_eV": 3.83, "resistivity_times_mean_free_path_along_best_axis_1e-16_ohm_m2": 12.2, "resistivity_times_mean_free_path_along_worst_axis_1e-16_ohm_m2": 27.2}, "structure": {"cell": {"a": 7.167, "c": 3.794}, "sites": [["Ca", "1a", 0, 0, 0], ["Ru", "3j", 0.5375, 0.4625, 0], ["Ru", "3k", 0.2023, 0.7977, 0.5], ["As", "1c", "1/3", "2/3", 0], ["As", "3k", 0.8124, 0.1876, 0.5]], "relaxed_in": "r²SCAN", "starting_structure": "a calculated one from the Alexandria database"}, "ground_state": {"method": "r²SCAN", "program": "dft", "energy_above_hull_meV_per_atom": 53, "magnetic_order": "none"}, "notes_on_the_results": {"notes": ["The plasma frequency is 2.61 eV in the ab plane and 3.83 along c, with a root mean square of 3.07. On their own k-mesh, these sums have 0.44 states per eV and atom at the Fermi level.", "The resistivity times λ is 27.2 × 10⁻¹⁶ Ω m² in the ab plane and 12.2 along c, with a harmonic mean of 19.3."]}, "run_times": {"this_property": ["r²SCAN single point with band energies (11 atoms, 396 k-points, bands at 56 k-points): 18 s on 4 vCPUs (AMD EPYC).", "r²SCAN single point with band energies, 2 runs (11 atoms, 396 k-points): 14 s (bands at 108 k-points) and 31 s (bands at 320 k-points) on 16 vCPUs (Intel Xeon).", "BoltzTraP2, band interpolation and Boltzmann transport, 2 runs (11 atoms): 4 s (8 bands, 56 irreducible k-points) and 4 s (6 bands, 108 irreducible k-points) on 4 vCPUs (Intel Xeon).", "Together these used 14 vCPU-minutes."]}}